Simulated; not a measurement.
{"formula": "InGaBr4", "space_group": "P2/c", "property": "band gap under pressure", "method": {"name": "r²SCAN+rVV10, from cells of slightly less and more volume with the shape and atoms relaxed, at 0 K", "program": "dft", "known_error": "In our tests of r²SCAN on nine mostly stiff crystals without moments, the gap's dE/d ln V was on average 1.0 eV from the measured one and its dE/dP 7 meV per GPa, though a soft crystal's error per GPa can be many times that."}, "notes": ["The remaining notes are on the crystal's structure and ground state.", "The gap of a halide in r²SCAN+rVV10 is typically 25 to 35% too narrow, by our tests."], "caution": "Some of these results are doubtful; see the notes after them.", "structure": {"cell": {"a": 8.679, "b": 7.332, "c": 13.027, "beta": 106.3}, "sites": [["In", "2e", 0, 0.0888, 0.25], ["In", "2f", 0.5, 0.6211, 0.25], ["Ga", "4g", 0.2843, 0.2127, 0.047], ["Br", "4g", 0.1531, 0.4267, 0.1264], ["Br", "4g", 0.1993, 0.2622, 0.8612], ["Br", "4g", 0.21, 0.0798, 0.5858], ["Br", "4g", 0.4394, 0.2598, 0.3921]], "relaxed_in": "r²SCAN+rVV10", "starting_structure": "a calculated one from the Materials Project"}, "values": {"gap_slope_with_pressure_meV_per_GPa": -240, "gap_slope_with_log_volume_eV": 2.93, "least_direct_gap_slope_with_log_volume_eV": 2.76, "hydrostatic_bulk_modulus_GPa": 12.2}, "ground_state": {"method": "r²SCAN+rVV10", "program": "dft", "energy_above_hull_meV_per_atom": 0, "band_gap_eV": 2.95, "magnetic_order": "none"}, "notes_on_the_results": {"notes": ["With 2% less and more volume (steps of 0.02 in ln V), and the shape and atoms relaxed, the pressure changes by +0.26 and −0.22 GPa, which is a bulk modulus of 12.2 GPa. Each 1% of volume changes a by 0.46%, b by 0.34% and c by 0.17%, and the angles too.", "The r²SCAN+rVV10 gap changes by −60 meV when squeezed and by +57 meV when stretched, so dE/d ln V is 2.93 eV and dE/dP is −240.4 meV per GPa.", "The least direct gap changes by −56 meV when squeezed and by +54 meV when stretched, so its dE/d ln V is 2.76 eV and its dE/dP is −226.7 meV per GPa.", "Its elastic constants didn't settle whether the structure is mechanically stable, and these results are for it with its symmetry kept."]}, "run_times": {"this_property": ["r²SCAN+rVV10 relaxation in a fixed cell, 9 runs (24 atoms, 60 k-points): from 16 s (1 step) to 45 s (5 steps) on 16 vCPUs, summing to 5.2 min.", "r²SCAN+rVV10 single point with band energies, 3 runs (24 atoms, 12 k-points, bands at 25 k-points): 11 to 13 s each on 16 vCPUs (AMD EPYC), summing to 36 s.", "Together these used 93 vCPU-minutes."]}}